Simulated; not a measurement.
{"material": "amorphous Tb₀.₈La₀.₂O₁.₅ on GaN", "family": "amorphous insulators on GaN and silicon carbide", "design": {"channel": "GaN", "host": "Tb", "guest": "La", "share": 0.2, "nitrogen": 0}, "what": "one periodic stack of amorphous Tb₀.₈La₀.₂O₁.₅ and GaN(0001), with two interfaces", "formula": "Ga120La8Tb32H18N120O69", "method": "Quenched from the melt with the learned potential PET-MAD, and partly relaxed in r²SCAN (our DFT code) with the channel's inner planes held. The barriers use this stack's line-up, HSE06 edges for the channel, and dielectric-dependent PBE0 edges for the vibrating glass. The channel is two mirrored halves, whose backs are capped with hydrogen and face each other across a gap.", "check_against_measurements": {"summary": "Barriers for holes were compared with 18 photoemission values from three groups, mostly of simple oxides on GaN. A change of insulator within one group's values was 0.63 eV off, against 1.03 eV for predicting no change, but among the metal oxides alone it was hardly better than predicting no change. Barriers for electrons failed the same check (1.6 eV off, no better than no change), and oxynitrides, the interface's own dipole and the other properties are unchecked.", "properties": {"barrier for holes": {"bar": "missed, with an error in a change of 0.63 eV, where 0.5 was allowed and predicting no change gives 1.03", "least_change_taken_as_resolved": "0.65 eV"}}, "failed": {"barrier for electrons": "an error in a change of 1.63 eV, against a bar of 0.50 and 1.60 for predicting no change"}}, "known_limit": "Against 12 measured cases on GaN and SiC, ten of this method's conduction edges were within about 0.8 eV, as often high as low. MgO's was about 3 eV too low, and that of an oxide of Al and Ti 1.5 eV too high. So a change in the barrier for electrons between insulators was no better than predicting none. Where our DFT code holds a lanthanide's 4f shell in the core, it uses pslibrary's PAW files with an added f projector. That projector was set by agreement with VASP, so a repeat in VASP isn't wholly independent.", "caveats": ["The learned potential treated Tb as Y. DFT has Tb with its 4f shell in the core, so the edges leave out any 4f levels.", "By our own rule, a cell is partly crystallised if its cations' strongest Bragg peak is over half a perfect crystal's. Glassy ones have 0.15 to 0.4 of it, and some lie between.", "The hybrid's gaps of these glasses can miss those of real films by about 2 eV either way. Silica's is 9.9 eV against a measured 8.9 (Afanas'ev and Stesmans, 2000), and MgO's barriers on GaN are 2.3 eV for holes and 0.1 for electrons, against a measured 1.2 and 2.8 (Supardan and colleagues, 2019)."], "quench_ps": 13.8, "partly_crystallised": false, "strongest_bragg_peak_of_the_cations": 0.338, "barriers_ev": {"electrons": 1.491, "holes": 0.685}, "r2scan_gap_at_one_k_point_ev": 2.379, "largest_force_left_ev_angstrom": 0.072, "structure_from_learned_potential": {"lattice_angstrom": [[9.567, 5.524, 0.0], [-9.567, 5.524, 0.0], [0.0, 0.0, 46.25]], "sites_fractional": [["Ga", 0.0048, 0.501, 0.6085], ["Ga", 0.1799, 0.8326, 0.6046], ["Ga", 0.0048, 0.9981, 0.6077], ["Ga", 0.1705, 0.3329, 0.608], ["Ga", 0.3472, 0.6708, 0.6094], ["Ga", 0.3368, 0.1678, 0.6083], ["Ga", 0.501, 0.4945, 0.6066], ["Ga", 0.6741, 0.836, 0.6076], ["Ga", 0.5033, 0.0057, 0.6072], ["Ga", 0.6672, 0.3307, 0.6069], ["Ga", 0.831, 0.6627, 0.5952], ["Ga", 0.8377, 0.1648, 0.6059], ["N", 0.1746, 0.6625, 0.5933], ["N", 0.3373, 0.0034, 0.592], ["N", 0.169, 0.1654, 0.5936], ["N", 0.3371, 0.5002, 0.5936], ["N", 0.5073, 0.838, 0.5937], ["N", 0.5024, 0.3307, 0.5922], ["N", 0.6654, 0.666, 0.5918], ["N", 0.8397, 0.998, 0.5926], ["N", 0.6716, 0.1673, 0.5925], ["N", 0.8372, 0.4979, 0.5926], ["N", 0.0043, 0.8295, 0.593], ["N", 0.004, 0.3355, 0.5933], ["Ga", 0.168, 0.665, 0.551], ["Ga", 0.335, 0.0018, 0.5503], ["Ga", 0.1677, 0.1673, 0.5512], ["Ga", 0.333, 0.5001, 0.5513], ["Ga", 0.5002, 0.8339, 0.5513], ["Ga", 0.4998, 0.3324, 0.5506], ["Ga", 0.6629, 0.6667, 0.5491], ["Ga", 0.834, 0.9997, 0.5507], ["Ga", 0.6669, 0.166, 0.5506], ["Ga", 0.8339, 0.4959, 0.5494], ["Ga", 0.0036, 0.8364, 0.5494], ["Ga", 0.001, 0.3336, 0.5511], ["N", 0.0, 0.5, 0.5367], ["N", 0.1667, 0.8333, 0.5367], ["N", 0.0, 0.0, 0.5367], ["N", 0.1667, 0.3333, 0.5367], ["N", 0.3333, 0.6667, 0.5367], ["N", 0.3333, 0.1667, 0.5367], ["N", 0.5, 0.5, 0.5367], ["N", 0.6667, 0.8333, 0.5367], ["N", 0.5, 0.0, 0.5367], ["N", 0.6667, 0.3333, 0.5367], ["N", 0.8333, 0.6667, 0.5367], ["N", 0.8333, 0.1667, 0.5367], ["Ga", 0.0, 0.5, 0.4943], ["Ga", 0.1667, 0.8333, 0.4943], ["Ga", 0.0, 0.0, 0.4943], ["Ga", 0.1667, 0.3333, 0.4943], ["Ga", 0.3333, 0.6667, 0.4943], ["Ga", 0.3333, 0.1667, 0.4943], ["Ga", 0.5, 0.5, 0.4943], ["Ga", 0.6667, 0.8333, 0.4943], ["Ga", 0.5, 0.0, 0.4943], ["Ga", 0.6667, 0.3333, 0.4943], ["Ga", 0.8333, 0.6667, 0.4943], ["Ga", 0.8333, 0.1667, 0.4943], ["N", 0.1667, 0.6667, 0.4805], ["N", 0.3333, 1.0, 0.4805], ["N", 0.1667, 0.1667, 0.4805], ["N", 0.3333, 0.5, 0.4805], ["N", 0.5, 0.8333, 0.4805], ["N", 0.5, 0.3333, 0.4805], ["N", 0.6667, 0.6667, 0.4805], ["N", 0.8333, 1.0, 0.4805], ["N", 0.6667, 0.1667, 0.4805], ["N", 0.8333, 0.5, 0.4805], ["N", 0.0, 0.8333, 0.4805], ["N", 1.0, 0.3333, 0.4805], ["Ga", 0.1667, 0.6667, 0.4382], ["Ga", 0.3333, 1.0, 0.4382], ["Ga", 0.1667, 0.1667, 0.4382], ["Ga", 0.3333, 0.5, 0.4382], ["Ga", 0.5, 0.8333, 0.4382], ["Ga", 0.5, 0.3333, 0.4382], ["Ga", 0.6667, 0.6667, 0.4382], ["Ga", 0.8333, 1.0, 0.4382], ["Ga", 0.6667, 0.1667, 0.4382], ["Ga", 0.8333, 0.5, 0.4382], ["Ga", 0.0, 0.8333, 0.4382], ["Ga", 1.0, 0.3333, 0.4382], ["N", 0.0, 0.5, 0.4243], ["N", 0.1667, 0.8333, 0.4243], ["N", 0.0, 0.0, 0.4243], ["N", 0.1667, 0.3333, 0.4243], ["N", 0.3333, 0.6667, 0.4243], ["N", 0.3333, 0.1667, 0.4243], ["N", 0.5, 0.5, 0.4243], ["N", 0.6667, 0.8333, 0.4243], ["N", 0.5, 0.0, 0.4243], ["N", 0.6667, 0.3333, 0.4243], ["N", 0.8333, 0.6667, 0.4243], ["N", 0.8333, 0.1667, 0.4243], ["Ga", 0.0, 0.5, 0.382], ["Ga", 0.1667, 0.8333, 0.382], ["Ga", 0.0, 0.0, 0.382], ["Ga", 0.1667, 0.3333, 0.382], ["Ga", 0.3333, 0.6667, 0.382], ["Ga", 0.3333, 0.1667, 0.382], ["Ga", 0.5, 0.5, 0.382], ["Ga", 0.6667, 0.8333, 0.382], ["Ga", 0.5, 0.0, 0.382], ["Ga", 0.6667, 0.3333, 0.382], ["Ga", 0.8333, 0.6667, 0.382], ["Ga", 0.8333, 0.1667, 0.382], ["N", 0.1667, 0.6667, 0.3682], ["N", 0.3333, 1.0, 0.3682], ["N", 0.1667, 0.1667, 0.3682], ["N", 0.3333, 0.5, 0.3682], ["N", 0.5, 0.8333, 0.3682], ["N", 0.5, 0.3333, 0.3682], ["N", 0.6667, 0.6667, 0.3682], ["N", 0.8333, 1.0, 0.3682], ["N", 0.6667, 0.1667, 0.3682], ["N", 0.8333, 0.5, 0.3682], ["N", 0.0, 0.8333, 0.3682], ["N", 1.0, 0.3333, 0.3682], ["H", 0.3333, 1.0, 0.3461], ["H", 0.1667, 0.1667, 0.3461], ["H", 0.3333, 0.5, 0.3461], ["H", 0.5, 0.8333, 0.3461], ["H", 0.6667, 0.6667, 0.3461], ["H", 0.6667, 0.1667, 0.3461], ["H", 0.8333, 0.5, 0.3461], ["H", 0.0, 0.8333, 0.3461], ["H", 1.0, 0.3333, 0.3461], ["Ga", 0.0023, 0.509, 0.9978], ["Ga", 0.1801, 0.8369, 0.9983], ["Ga", 0.9854, 0.9848, 0.001], ["Ga", 0.1646, 0.3339, 0.9978], ["Ga", 0.3487, 0.6678, 0.9989], ["Ga", 0.3208, 0.1638, 0.9996], ["Ga", 0.4996, 0.4943, 0.9997], ["Ga", 0.6649, 0.8391, 0.0113], ["Ga", 0.499, 0.0037, 0.0011], ["Ga", 0.6603, 0.327, 0.9994], ["Ga", 0.8332, 0.6632, 0.9983], ["Ga", 0.8397, 0.1731, 0.9992], ["N", 0.1774, 0.6683, 0.0122], ["N", 0.3336, 0.0048, 0.0145], ["N", 0.1517, 0.1617, 0.0136], ["N", 0.3337, 0.4955, 0.0132], ["N", 0.4977, 0.8376, 0.0164], ["N", 0.494, 0.3276, 0.0139], ["N", 0.6676, 0.6695, 0.0132], ["N", 0.8327, 0.0055, 0.0161], ["N", 0.6703, 0.1666, 0.0139], ["N", 0.8293, 0.4973, 0.013], ["N", 0.0035, 0.8264, 0.0127], ["N", 0.0035, 0.3421, 0.0127], ["Ga", 0.1678, 0.6667, 0.055], ["Ga", 0.3327, 0.0007, 0.0562], ["Ga", 0.1652, 0.1669, 0.0557], ["Ga", 0.3327, 0.4989, 0.0556], ["Ga", 0.4964, 0.8337, 0.0582], ["Ga", 0.4991, 0.3316, 0.0559], ["Ga", 0.667, 0.6639, 0.0569], ["Ga", 0.8365, 0.0041, 0.0581], ["Ga", 0.6676, 0.1669, 0.0559], ["Ga", 0.8332, 0.499, 0.0554], ["Ga", 0.0012, 0.832, 0.0555], ["Ga", 0.0013, 0.3354, 0.0552], ["N", 0.0, 0.5, 0.07], ["N", 0.1667, 0.8333, 0.07], ["N", 0.0, 0.0, 0.07], ["N", 0.1667, 0.3333, 0.07], ["N", 0.3333, 0.6667, 0.07], ["N", 0.3333, 0.1667, 0.07], ["N", 0.5, 0.5, 0.07], ["N", 0.6667, 0.8333, 0.07], ["N", 0.5, 0.0, 0.07], ["N", 0.6667, 0.3333, 0.07], ["N", 0.8333, 0.6667, 0.07], ["N", 0.8333, 0.1667, 0.07], ["Ga", 0.0, 0.5, 0.1123], ["Ga", 0.1667, 0.8333, 0.1123], ["Ga", 0.0, 0.0, 0.1123], ["Ga", 0.1667, 0.3333, 0.1123], ["Ga", 0.3333, 0.6667, 0.1123], ["Ga", 0.3333, 0.1667, 0.1123], ["Ga", 0.5, 0.5, 0.1123], ["Ga", 0.6667, 0.8333, 0.1123], ["Ga", 0.5, 0.0, 0.1123], ["Ga", 0.6667, 0.3333, 0.1123], ["Ga", 0.8333, 0.6667, 0.1123], ["Ga", 0.8333, 0.1667, 0.1123], ["N", 0.1667, 0.6667, 0.1262], ["N", 0.3333, 1.0, 0.1262], ["N", 0.1667, 0.1667, 0.1262], ["N", 0.3333, 0.5, 0.1262], ["N", 0.5, 0.8333, 0.1262], ["N", 0.5, 0.3333, 0.1262], ["N", 0.6667, 0.6667, 0.1262], ["N", 0.8333, 1.0, 0.1262], ["N", 0.6667, 0.1667, 0.1262], ["N", 0.8333, 0.5, 0.1262], ["N", 0.0, 0.8333, 0.1262], ["N", 1.0, 0.3333, 0.1262], ["Ga", 0.1667, 0.6667, 0.1685], ["Ga", 0.3333, 1.0, 0.1685], ["Ga", 0.1667, 0.1667, 0.1685], ["Ga", 0.3333, 0.5, 0.1685], ["Ga", 0.5, 0.8333, 0.1685], ["Ga", 0.5, 0.3333, 0.1685], ["Ga", 0.6667, 0.6667, 0.1685], ["Ga", 0.8333, 1.0, 0.1685], ["Ga", 0.6667, 0.1667, 0.1685], ["Ga", 0.8333, 0.5, 0.1685], ["Ga", 0.0, 0.8333, 0.1685], ["Ga", 1.0, 0.3333, 0.1685], ["N", 0.0, 0.5, 0.1823], ["N", 0.1667, 0.8333, 0.1823], ["N", 0.0, 0.0, 0.1823], ["N", 0.1667, 0.3333, 0.1823], ["N", 0.3333, 0.6667, 0.1823], ["N", 0.3333, 0.1667, 0.1823], ["N", 0.5, 0.5, 0.1823], ["N", 0.6667, 0.8333, 0.1823], ["N", 0.5, 0.0, 0.1823], ["N", 0.6667, 0.3333, 0.1823], ["N", 0.8333, 0.6667, 0.1823], ["N", 0.8333, 0.1667, 0.1823], ["Ga", 0.0, 0.5, 0.2246], ["Ga", 0.1667, 0.8333, 0.2246], ["Ga", 0.0, 0.0, 0.2246], ["Ga", 0.1667, 0.3333, 0.2246], ["Ga", 0.3333, 0.6667, 0.2246], ["Ga", 0.3333, 0.1667, 0.2246], ["Ga", 0.5, 0.5, 0.2246], ["Ga", 0.6667, 0.8333, 0.2246], ["Ga", 0.5, 0.0, 0.2246], ["Ga", 0.6667, 0.3333, 0.2246], ["Ga", 0.8333, 0.6667, 0.2246], ["Ga", 0.8333, 0.1667, 0.2246], ["N", 0.1667, 0.6667, 0.2385], ["N", 0.3333, 1.0, 0.2385], ["N", 0.1667, 0.1667, 0.2385], ["N", 0.3333, 0.5, 0.2385], ["N", 0.5, 0.8333, 0.2385], ["N", 0.5, 0.3333, 0.2385], ["N", 0.6667, 0.6667, 0.2385], ["N", 0.8333, 1.0, 0.2385], ["N", 0.6667, 0.1667, 0.2385], ["N", 0.8333, 0.5, 0.2385], ["N", 0.0, 0.8333, 0.2385], ["N", 1.0, 0.3333, 0.2385], ["H", 0.3333, 1.0, 0.2605], ["H", 0.1667, 0.1667, 0.2605], ["H", 0.3333, 0.5, 0.2605], ["H", 0.5, 0.8333, 0.2605], ["H", 0.6667, 0.6667, 0.2605], ["H", 0.6667, 0.1667, 0.2605], ["H", 0.8333, 0.5, 0.2605], ["H", 0.0, 0.8333, 0.2605], ["H", 1.0, 0.3333, 0.2605], ["Tb", 0.6094, 0.6494, 0.6767], ["Tb", 0.3956, 0.2913, 0.7476], ["O", 0.6333, 0.5075, 0.7655], ["Tb", 0.3312, 0.022, 0.7932], ["O", 0.8685, 0.6142, 0.8999], ["Tb", 0.2915, 0.4503, 0.8042], ["O", 0.6931, 0.5935, 0.8274], ["O", 0.3742, 0.2722, 0.9052], ["O", 0.5361, 0.8058, 0.8525], ["Tb", 0.3105, 0.9919, 0.6746], ["O", 0.2628, 0.1472, 0.9619], ["O", 0.261, 0.645, 0.8115], ["Tb", 0.0467, 0.1089, 0.9396], ["O", 0.5284, 0.4982, 0.9607], ["O", 0.6945, 0.3354, 0.708], ["O", 0.5223, 0.4897, 0.6452], ["O", 0.2276, 0.1014, 0.7652], ["O", 0.0105, 0.3336, 0.6948], ["O", 0.3913, 0.3204, 0.8092], ["O", 0.5889, 0.5966, 0.909], ["O", 0.0421, 0.6759, 0.8424], ["Tb", 0.812, 0.2953, 0.6737], ["O", 0.5987, 0.7833, 0.7119], ["O", 0.8668, 0.1827, 0.9595], ["Tb", 0.0528, 0.6075, 0.7987], ["O", 0.8118, 0.6528, 0.958], ["Tb", 0.3436, 0.2518, 0.8555], ["O", 0.8305, 0.4058, 0.8075], ["O", 0.8449, 0.7976, 0.7505], ["O", 0.9986, 0.5117, 0.6492], ["Tb", 0.6127, 0.3791, 0.8054], ["Tb", 0.711, 0.716, 0.7885], ["Tb", 0.231, 0.7617, 0.7349], ["O", 0.2557, 0.5912, 0.716], ["Tb", 0.3238, 0.0666, 0.9269], ["O", 0.168, 0.3401, 0.9566], ["Tb", 0.3663, 0.4486, 0.9283], ["O", 0.2725, 0.3995, 0.7568], ["O", 0.8123, 0.1736, 0.7552], ["La", 0.5681, 0.1063, 0.7331], ["O", 0.7826, 0.6256, 0.6892], ["La", 0.045, 0.3483, 0.7436], ["O", 0.004, 0.5471, 0.9587], ["La", 0.8049, 0.5448, 0.7336], ["O", 0.6492, 0.9057, 0.9216], ["O", 0.0466, 0.3182, 0.8064], ["La", 0.2433, 0.6518, 0.8654], ["O", 0.4818, 0.4679, 0.7087], ["La", 0.9694, 0.7474, 0.6611], ["O", 0.8244, 0.8425, 0.8681], ["Tb", 0.7984, 0.1813, 0.8025], ["O", 0.8437, 0.1538, 0.6453], ["Tb", 0.0228, 0.7435, 0.9332], ["O", 0.284, 0.5823, 0.912], ["O", 0.7192, 0.075, 0.6992], ["O", 0.5157, 0.2115, 0.7707], ["O", 0.7726, 0.3278, 0.9085], ["La", 0.0161, 0.4008, 0.9255], ["Tb", 0.6884, 0.4643, 0.9295], ["Tb", 0.1837, 0.5155, 0.6707], ["Tb", 0.0647, 0.9388, 0.7415], ["O", 0.1837, 0.8262, 0.644], ["O", 0.6848, 0.8254, 0.6471], ["La", 0.8419, 0.4626, 0.8626], ["Tb", 0.6657, 0.7453, 0.9467], ["O", 0.0384, 0.4455, 0.8746], ["Tb", 0.4944, 0.8349, 0.8031], ["O", 0.2035, 0.7887, 0.9004], ["O", 0.2158, 0.8482, 0.9588], ["O", 0.9887, 0.0668, 0.7182], ["Tb", 0.6198, 0.6648, 0.8638], ["O", 0.406, 0.8949, 0.765], ["O", 0.0195, 0.5483, 0.7505], ["O", 0.6799, 0.3388, 0.646], ["O", 0.7956, 0.153, 0.851], ["O", 0.1178, 0.1138, 0.8535], ["O", 0.4883, 0.6467, 0.7836], ["O", 0.3199, 0.0287, 0.8436], ["Tb", 0.0014, 0.1429, 0.6722], ["O", 0.1635, 0.3308, 0.6479], ["Tb", 0.538, 0.092, 0.8578], ["O", 0.3472, 0.1731, 0.6478], ["Tb", 0.6721, 0.1359, 0.9365], ["O", 0.0081, 0.9731, 0.6475], ["O", 0.4889, 0.0304, 0.904], ["Tb", 0.5172, 0.3302, 0.6755], ["O", 0.4438, 0.6958, 0.9633], ["O", 0.6404, 0.2961, 0.9604], ["O", 0.0993, 0.9665, 0.9145], ["O", 0.4047, 0.9056, 0.7035], ["La", 0.0644, 0.8859, 0.8649], ["Tb", 0.4359, 0.5991, 0.7368], ["O", 0.1111, 0.835, 0.7048], ["Tb", 0.7767, 0.9666, 0.7366], ["O", 0.7158, 0.9229, 0.7865], ["Tb", 0.0485, 0.2676, 0.8547], ["O", 0.9038, 0.9288, 0.964], ["O", 0.5823, 0.3033, 0.8527], ["O", 0.3753, 0.6782, 0.6494], ["O", 0.4917, 0.9935, 0.9619], ["O", 0.5605, 0.0588, 0.8122], ["O", 0.2864, 0.428, 0.8531], ["Tb", 0.5605, 0.9032, 0.6729], ["O", 0.398, 0.1635, 0.7092], ["Tb", 0.7721, 0.9915, 0.8818], ["Tb", 0.3832, 0.8095, 0.9311], ["O", 0.4936, 0.0168, 0.6467], ["O", 0.1293, 0.8158, 0.7746], ["O", 0.9661, 0.1678, 0.9016]]}, "structure_after_r2scan": {"lattice_angstrom": [[9.567, 5.524, 0.0], [-9.567, 5.524, 0.0], [0.0, 0.0, 46.25]], "sites_fractional": [["Ga", 0.0015, 0.5007, 0.6083], ["Ga", 0.1761, 0.8309, 0.6051], ["Ga", 0.004, 0.9992, 0.6077], ["Ga", 0.1685, 0.3337, 0.608], ["Ga", 0.3459, 0.6708, 0.6094], ["Ga", 0.3346, 0.1684, 0.6079], ["Ga", 0.4983, 0.4943, 0.6061], ["Ga", 0.6731, 0.8377, 0.6077], ["Ga", 0.5004, 0.0064, 0.607], ["Ga", 0.6646, 0.3314, 0.6067], ["Ga", 0.8296, 0.6631, 0.5953], ["Ga", 0.835, 0.1652, 0.606], ["N", 0.1729, 0.6622, 0.5934], ["N", 0.3335, 0.0022, 0.592], ["N", 0.1673, 0.1667, 0.5934], ["N", 0.3349, 0.5004, 0.5933], ["N", 0.5059, 0.839, 0.5938], ["N", 0.5004, 0.3309, 0.5918], ["N", 0.6641, 0.6668, 0.5919], ["N", 0.8389, 0.9993, 0.5926], ["N", 0.6692, 0.1678, 0.5924], ["N", 0.8351, 0.498, 0.5922], ["N", 0.0027, 0.8303, 0.5928], ["N", 0.0016, 0.3354, 0.5932], ["Ga", 0.168, 0.6651, 0.5512], ["Ga", 0.3344, 0.0016, 0.5505], ["Ga", 0.1675, 0.1676, 0.5513], ["Ga", 0.3324, 0.5001, 0.5513], ["Ga", 0.5001, 0.8341, 0.5514], ["Ga", 0.4995, 0.3323, 0.5505], ["Ga", 0.6626, 0.6668, 0.5494], ["Ga", 0.834, 0.0, 0.5508], ["Ga", 0.6667, 0.1661, 0.5507], ["Ga", 0.8337, 0.496, 0.5495], ["Ga", 0.0035, 0.8366, 0.5496], ["Ga", 0.0007, 0.3335, 0.5512], ["N", 0.0, 0.5, 0.5367], ["N", 0.1667, 0.8333, 0.5367], ["N", 0.0, 0.0, 0.5367], ["N", 0.1667, 0.3333, 0.5367], ["N", 0.3333, 0.6667, 0.5367], ["N", 0.3333, 0.1667, 0.5367], ["N", 0.5, 0.5, 0.5367], ["N", 0.6667, 0.8333, 0.5367], ["N", 0.5, 0.0, 0.5367], ["N", 0.6667, 0.3333, 0.5367], ["N", 0.8333, 0.6667, 0.5367], ["N", 0.8333, 0.1667, 0.5367], ["Ga", 0.0, 0.5, 0.4943], ["Ga", 0.1667, 0.8333, 0.4943], ["Ga", 0.0, 0.0, 0.4943], ["Ga", 0.1667, 0.3333, 0.4943], ["Ga", 0.3333, 0.6667, 0.4943], ["Ga", 0.3333, 0.1667, 0.4943], ["Ga", 0.5, 0.5, 0.4943], ["Ga", 0.6667, 0.8333, 0.4943], ["Ga", 0.5, 0.0, 0.4943], ["Ga", 0.6667, 0.3333, 0.4943], ["Ga", 0.8333, 0.6667, 0.4943], ["Ga", 0.8333, 0.1667, 0.4943], ["N", 0.1667, 0.6667, 0.4805], ["N", 0.3333, 1.0, 0.4805], ["N", 0.1667, 0.1667, 0.4805], ["N", 0.3333, 0.5, 0.4805], ["N", 0.5, 0.8333, 0.4805], ["N", 0.5, 0.3333, 0.4805], ["N", 0.6667, 0.6667, 0.4805], ["N", 0.8333, 1.0, 0.4805], ["N", 0.6667, 0.1667, 0.4805], ["N", 0.8333, 0.5, 0.4805], ["N", 0.0, 0.8333, 0.4805], ["N", 1.0, 0.3333, 0.4805], ["Ga", 0.1667, 0.6667, 0.4382], ["Ga", 0.3333, 1.0, 0.4382], ["Ga", 0.1667, 0.1667, 0.4382], ["Ga", 0.3333, 0.5, 0.4382], ["Ga", 0.5, 0.8333, 0.4382], ["Ga", 0.5, 0.3333, 0.4382], ["Ga", 0.6667, 0.6667, 0.4382], ["Ga", 0.8333, 1.0, 0.4382], ["Ga", 0.6667, 0.1667, 0.4382], ["Ga", 0.8333, 0.5, 0.4382], ["Ga", 0.0, 0.8333, 0.4382], ["Ga", 1.0, 0.3333, 0.4382], ["N", 0.0, 0.5, 0.4243], ["N", 0.1667, 0.8333, 0.4243], ["N", 0.0, 0.0, 0.4243], ["N", 0.1667, 0.3333, 0.4243], ["N", 0.3333, 0.6667, 0.4243], ["N", 0.3333, 0.1667, 0.4243], ["N", 0.5, 0.5, 0.4243], ["N", 0.6667, 0.8333, 0.4243], ["N", 0.5, 0.0, 0.4243], ["N", 0.6667, 0.3333, 0.4243], ["N", 0.8333, 0.6667, 0.4243], ["N", 0.8333, 0.1667, 0.4243], ["Ga", 0.0, 0.5, 0.382], ["Ga", 0.1667, 0.8333, 0.382], ["Ga", 0.0, 0.0, 0.382], ["Ga", 0.1667, 0.3333, 0.382], ["Ga", 0.3333, 0.6667, 0.382], ["Ga", 0.3333, 0.1667, 0.382], ["Ga", 0.5, 0.5, 0.382], ["Ga", 0.6667, 0.8333, 0.382], ["Ga", 0.5, 0.0, 0.382], ["Ga", 0.6667, 0.3333, 0.382], ["Ga", 0.8333, 0.6667, 0.382], ["Ga", 0.8333, 0.1667, 0.382], ["N", 0.1667, 0.6667, 0.3682], ["N", 0.3333, 1.0, 0.3682], ["N", 0.1667, 0.1667, 0.3682], ["N", 0.3333, 0.5, 0.3682], ["N", 0.5, 0.8333, 0.3682], ["N", 0.5, 0.3333, 0.3682], ["N", 0.6667, 0.6667, 0.3682], ["N", 0.8333, 1.0, 0.3682], ["N", 0.6667, 0.1667, 0.3682], ["N", 0.8333, 0.5, 0.3682], ["N", 0.0, 0.8333, 0.3682], ["N", 1.0, 0.3333, 0.3682], ["H", 0.3333, 1.0, 0.3461], ["H", 0.1667, 0.1667, 0.3461], ["H", 0.3333, 0.5, 0.3461], ["H", 0.5, 0.8333, 0.3461], ["H", 0.6667, 0.6667, 0.3461], ["H", 0.6667, 0.1667, 0.3461], ["H", 0.8333, 0.5, 0.3461], ["H", 0.0, 0.8333, 0.3461], ["H", 1.0, 0.3333, 0.3461], ["Ga", 0.0006, 0.5089, 0.9981], ["Ga", 0.1788, 0.8372, 0.9985], ["Ga", 0.9848, 0.9852, 0.0007], ["Ga", 0.1623, 0.3333, 0.9978], ["Ga", 0.3466, 0.6676, 0.9993], ["Ga", 0.3197, 0.1634, 0.999], ["Ga", 0.4974, 0.4935, 0.9998], ["Ga", 0.6636, 0.8393, 0.0107], ["Ga", 0.4977, 0.0042, 0.001], ["Ga", 0.6601, 0.3273, 0.9999], ["Ga", 0.8314, 0.6632, 0.9989], ["Ga", 0.8384, 0.1728, 0.9994], ["N", 0.1758, 0.6683, 0.0125], ["N", 0.3326, 0.0053, 0.0146], ["N", 0.1512, 0.1618, 0.0135], ["N", 0.332, 0.495, 0.0133], ["N", 0.4967, 0.8379, 0.0164], ["N", 0.4929, 0.3272, 0.0139], ["N", 0.6655, 0.669, 0.0134], ["N", 0.832, 0.005, 0.016], ["N", 0.6693, 0.1663, 0.0142], ["N", 0.8287, 0.4978, 0.0135], ["N", 0.0023, 0.8268, 0.0128], ["N", 0.0021, 0.3421, 0.0129], ["Ga", 0.1677, 0.6667, 0.055], ["Ga", 0.3327, 0.001, 0.056], ["Ga", 0.165, 0.1669, 0.0555], ["Ga", 0.3323, 0.4986, 0.0556], ["Ga", 0.4965, 0.8339, 0.058], ["Ga", 0.4987, 0.3314, 0.0558], ["Ga", 0.6667, 0.6641, 0.0568], ["Ga", 0.8362, 0.0039, 0.0578], ["Ga", 0.6674, 0.1667, 0.0559], ["Ga", 0.833, 0.499, 0.0555], ["Ga", 0.0011, 0.8321, 0.0554], ["Ga", 0.0012, 0.3354, 0.0552], ["N", 0.0, 0.5, 0.07], ["N", 0.1667, 0.8333, 0.07], ["N", 0.0, 0.0, 0.07], ["N", 0.1667, 0.3333, 0.07], ["N", 0.3333, 0.6667, 0.07], ["N", 0.3333, 0.1667, 0.07], ["N", 0.5, 0.5, 0.07], ["N", 0.6667, 0.8333, 0.07], ["N", 0.5, 0.0, 0.07], ["N", 0.6667, 0.3333, 0.07], ["N", 0.8333, 0.6667, 0.07], ["N", 0.8333, 0.1667, 0.07], ["Ga", 0.0, 0.5, 0.1123], ["Ga", 0.1667, 0.8333, 0.1123], ["Ga", 0.0, 0.0, 0.1123], ["Ga", 0.1667, 0.3333, 0.1123], ["Ga", 0.3333, 0.6667, 0.1123], ["Ga", 0.3333, 0.1667, 0.1123], ["Ga", 0.5, 0.5, 0.1123], ["Ga", 0.6667, 0.8333, 0.1123], ["Ga", 0.5, 0.0, 0.1123], ["Ga", 0.6667, 0.3333, 0.1123], ["Ga", 0.8333, 0.6667, 0.1123], ["Ga", 0.8333, 0.1667, 0.1123], ["N", 0.1667, 0.6667, 0.1262], ["N", 0.3333, 1.0, 0.1262], ["N", 0.1667, 0.1667, 0.1262], ["N", 0.3333, 0.5, 0.1262], ["N", 0.5, 0.8333, 0.1262], ["N", 0.5, 0.3333, 0.1262], ["N", 0.6667, 0.6667, 0.1262], ["N", 0.8333, 1.0, 0.1262], ["N", 0.6667, 0.1667, 0.1262], ["N", 0.8333, 0.5, 0.1262], ["N", 0.0, 0.8333, 0.1262], ["N", 1.0, 0.3333, 0.1262], ["Ga", 0.1667, 0.6667, 0.1685], ["Ga", 0.3333, 1.0, 0.1685], ["Ga", 0.1667, 0.1667, 0.1685], ["Ga", 0.3333, 0.5, 0.1685], ["Ga", 0.5, 0.8333, 0.1685], ["Ga", 0.5, 0.3333, 0.1685], ["Ga", 0.6667, 0.6667, 0.1685], ["Ga", 0.8333, 1.0, 0.1685], ["Ga", 0.6667, 0.1667, 0.1685], ["Ga", 0.8333, 0.5, 0.1685], ["Ga", 0.0, 0.8333, 0.1685], ["Ga", 1.0, 0.3333, 0.1685], ["N", 0.0, 0.5, 0.1823], ["N", 0.1667, 0.8333, 0.1823], ["N", 0.0, 0.0, 0.1823], ["N", 0.1667, 0.3333, 0.1823], ["N", 0.3333, 0.6667, 0.1823], ["N", 0.3333, 0.1667, 0.1823], ["N", 0.5, 0.5, 0.1823], ["N", 0.6667, 0.8333, 0.1823], ["N", 0.5, 0.0, 0.1823], ["N", 0.6667, 0.3333, 0.1823], ["N", 0.8333, 0.6667, 0.1823], ["N", 0.8333, 0.1667, 0.1823], ["Ga", 0.0, 0.5, 0.2246], ["Ga", 0.1667, 0.8333, 0.2246], ["Ga", 0.0, 0.0, 0.2246], ["Ga", 0.1667, 0.3333, 0.2246], ["Ga", 0.3333, 0.6667, 0.2246], ["Ga", 0.3333, 0.1667, 0.2246], ["Ga", 0.5, 0.5, 0.2246], ["Ga", 0.6667, 0.8333, 0.2246], ["Ga", 0.5, 0.0, 0.2246], ["Ga", 0.6667, 0.3333, 0.2246], ["Ga", 0.8333, 0.6667, 0.2246], ["Ga", 0.8333, 0.1667, 0.2246], ["N", 0.1667, 0.6667, 0.2385], ["N", 0.3333, 1.0, 0.2385], ["N", 0.1667, 0.1667, 0.2385], ["N", 0.3333, 0.5, 0.2385], ["N", 0.5, 0.8333, 0.2385], ["N", 0.5, 0.3333, 0.2385], ["N", 0.6667, 0.6667, 0.2385], ["N", 0.8333, 1.0, 0.2385], ["N", 0.6667, 0.1667, 0.2385], ["N", 0.8333, 0.5, 0.2385], ["N", 0.0, 0.8333, 0.2385], ["N", 1.0, 0.3333, 0.2385], ["H", 0.3333, 1.0, 0.2605], ["H", 0.1667, 0.1667, 0.2605], ["H", 0.3333, 0.5, 0.2605], ["H", 0.5, 0.8333, 0.2605], ["H", 0.6667, 0.6667, 0.2605], ["H", 0.6667, 0.1667, 0.2605], ["H", 0.8333, 0.5, 0.2605], ["H", 0.0, 0.8333, 0.2605], ["H", 1.0, 0.3333, 0.2605], ["Tb", 0.5917, 0.65, 0.676], ["Tb", 0.3796, 0.2926, 0.7475], ["O", 0.6137, 0.5125, 0.7649], ["Tb", 0.3163, 0.0237, 0.7937], ["O", 0.8649, 0.6196, 0.9], ["Tb", 0.2732, 0.4518, 0.8043], ["O", 0.6843, 0.5982, 0.827], ["O", 0.3481, 0.2611, 0.9046], ["O", 0.5246, 0.8051, 0.853], ["Tb", 0.2977, 0.9918, 0.6739], ["O", 0.2623, 0.146, 0.9615], ["O", 0.247, 0.6494, 0.8118], ["Tb", 0.0371, 0.1086, 0.9384], ["O", 0.5226, 0.4948, 0.9608], ["O", 0.6797, 0.336, 0.7081], ["O", 0.5106, 0.4884, 0.6446], ["O", 0.212, 0.103, 0.7659], ["O", 0.0032, 0.3359, 0.6941], ["O", 0.3735, 0.3207, 0.8089], ["O", 0.5809, 0.5912, 0.9092], ["O", 0.029, 0.6797, 0.8425], ["Tb", 0.8021, 0.2962, 0.674], ["O", 0.5873, 0.7868, 0.7122], ["O", 0.8645, 0.1798, 0.9599], ["Tb", 0.0387, 0.6106, 0.7986], ["O", 0.8077, 0.6504, 0.9589], ["Tb", 0.3221, 0.2497, 0.8553], ["O", 0.8148, 0.4103, 0.8074], ["O", 0.8317, 0.8012, 0.7504], ["O", 0.9884, 0.5089, 0.6486], ["Tb", 0.5964, 0.3834, 0.8054], ["Tb", 0.6966, 0.7213, 0.7886], ["Tb", 0.2179, 0.7638, 0.7347], ["O", 0.2427, 0.5933, 0.716], ["Tb", 0.313, 0.058, 0.9255], ["O", 0.1621, 0.3388, 0.9568], ["Tb", 0.3582, 0.4433, 0.9284], ["O", 0.2559, 0.4015, 0.7567], ["O", 0.7973, 0.1781, 0.7545], ["La", 0.5539, 0.1084, 0.733], ["O", 0.7648, 0.6217, 0.688], ["La", 0.0307, 0.3522, 0.7431], ["O", 0.9993, 0.5458, 0.959], ["La", 0.7882, 0.5478, 0.7335], ["O", 0.6349, 0.8978, 0.922], ["O", 0.029, 0.3231, 0.8057], ["La", 0.2313, 0.653, 0.8659], ["O", 0.4635, 0.4685, 0.7081], ["La", 0.9582, 0.7473, 0.6616], ["O", 0.8055, 0.8406, 0.8683], ["Tb", 0.7807, 0.188, 0.8018], ["O", 0.8331, 0.1521, 0.6452], ["Tb", 0.0176, 0.7457, 0.9341], ["O", 0.2757, 0.5797, 0.9123], ["O", 0.7101, 0.0796, 0.6988], ["O", 0.5021, 0.2142, 0.7705], ["O", 0.7637, 0.3298, 0.908], ["La", 0.0118, 0.4034, 0.9252], ["Tb", 0.6861, 0.4649, 0.9298], ["Tb", 0.1757, 0.5194, 0.6703], ["Tb", 0.0527, 0.9409, 0.7412], ["O", 0.1726, 0.8162, 0.6443], ["O", 0.6847, 0.8307, 0.647], ["La", 0.83, 0.4653, 0.8624], ["Tb", 0.6584, 0.74, 0.9468], ["O", 0.0262, 0.4475, 0.8747], ["Tb", 0.4792, 0.8383, 0.8036], ["O", 0.2038, 0.7967, 0.9014], ["O", 0.2135, 0.8478, 0.9593], ["O", 0.9779, 0.0711, 0.7184], ["Tb", 0.6035, 0.6587, 0.8638], ["O", 0.3918, 0.8974, 0.765], ["O", 0.002, 0.5511, 0.7495], ["O", 0.6719, 0.3411, 0.6455], ["O", 0.7772, 0.1573, 0.8506], ["O", 0.0949, 0.1096, 0.8525], ["O", 0.4725, 0.6487, 0.7844], ["O", 0.3058, 0.0325, 0.8442], ["Tb", 0.9937, 0.1441, 0.6721], ["O", 0.1566, 0.3332, 0.6477], ["Tb", 0.5274, 0.1036, 0.8582], ["O", 0.3398, 0.1749, 0.6472], ["Tb", 0.6714, 0.1383, 0.9362], ["O", 0.0081, 0.9761, 0.6473], ["O", 0.4892, 0.0322, 0.9038], ["Tb", 0.5078, 0.3324, 0.6755], ["O", 0.4418, 0.6951, 0.964], ["O", 0.6446, 0.299, 0.9611], ["O", 0.0866, 0.9624, 0.9142], ["O", 0.3945, 0.9077, 0.7031], ["La", 0.0448, 0.8837, 0.8651], ["Tb", 0.4239, 0.6022, 0.7372], ["O", 0.0976, 0.834, 0.7045], ["Tb", 0.7646, 0.9705, 0.7366], ["O", 0.6982, 0.9267, 0.7859], ["Tb", 0.0254, 0.2635, 0.8543], ["O", 0.9021, 0.9276, 0.9639], ["O", 0.5667, 0.3136, 0.8532], ["O", 0.3751, 0.6788, 0.6493], ["O", 0.4902, 0.9959, 0.962], ["O", 0.5438, 0.0639, 0.8124], ["O", 0.2653, 0.4246, 0.8531], ["Tb", 0.5541, 0.9075, 0.6727], ["O", 0.3794, 0.1626, 0.7091], ["Tb", 0.744, 0.9851, 0.8809], ["Tb", 0.3831, 0.8101, 0.9311], ["O", 0.4837, 0.0188, 0.6462], ["O", 0.1155, 0.818, 0.7749], ["O", 0.943, 0.1632, 0.9014]]}, "definitions": "The barrier for holes is the channel's valence edge less the insulator's, and that for electrons is the insulator's conduction edge less the channel's. By our own rule, the glass's valence edge passes over one filled level for every 20 anions, which in oxides usually puts it 0.2 to 0.7 eV under the highest, and with nitrogen can put it further. Its conduction edge passes over up to as many empty levels that are spread over fewer than ten atoms.", "run_times": ["r²SCAN and HSE06 on the channel's crystal in our DFT code (4 atoms): 11 s on 16 vCPUs (Intel Xeon).", "melt, quench and vibrations of the glass with PET-MAD, 6 runs (100 atoms): 1,936 to 3,171 s each on 4 vCPUs (AMD EPYC).", "r²SCAN relaxation of the glass in our DFT code, 6 runs (100 atoms): 165 to 871 s each on 16 vCPUs (AMD EPYC, Intel Xeon).", "levels of the glass in our DFT code, once with HSE06 and twice with dielectric-dependent PBE0, 6 runs (100 atoms): 283 to 722 s each on 16 vCPUs (AMD EPYC, Intel Xeon).", "melt and quench of the insulator on the channel with PET-MAD, 10 runs (277 atoms): 1,294 to 1,531 s each on 16 vCPUs (AMD EPYC).", "r²SCAN relaxation of the stack in our DFT code, 10 runs (367 atoms): 445 to 1,188 s each on 16 vCPUs (AMD EPYC, Intel Xeon)."]}